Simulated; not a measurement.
{"formula": "Cs3FeSe3", "space_group": "Cmce", "property": "electric field gradients and quadrupole couplings", "method": {"name": "r²SCAN+rVV10", "program": "dft", "known_error": "In our tests on 74 crystals, none a known magnet or with a U, 83 quadrupole couplings lay typically 10% from the measured ones, but small ones can be far off, and in four salts with nearly degenerate d orbitals Fe's Mössbauer splittings were mostly 1.6 to 3 times too large."}, "notes": ["The gradients are for atoms at rest. Vzz is the tensor's principal value of largest size. A coupling is the size of eQVzz/h, for the isotope's tabulated quadrupole moment Q (Stone, IAEA, INDC(NDS)-0833, 2021). A site's number counts its element's sites in the structure's order.", "The gradients are those of the magnetic state, whose order, uneven filling of the orbitals or slight distortion can give a site a gradient or an asymmetry that the structure's symmetry forbids. Where it makes a site's atoms differ, the largest is given. An NQR line leaves out the hyperfine field of that order, which would split it.", "The remaining notes are on the crystal's structure and ground state.", "Without a U, the gap in r²SCAN+rVV10 of a compound with moments on an open d shell can be several times too narrow.", "r²SCAN+rVV10 can choose the wrong magnetic order, or give one to a crystal that really has none."], "values": {"sites": {"Cs1": {"Vzz_1e21_V_per_m2": -6.74, "asymmetry": 0.66, "Vzz_axis": "at 63° to its shortest bond (to Se)", "isotope": "133Cs", "quadrupole_coupling_size_MHz": 0.559, "highest_NQR_line_MHz": 0.114}, "Cs2": {"Vzz_1e21_V_per_m2": -5.88, "asymmetry": 0.74, "Vzz_axis": "towards a neighbouring Fe", "isotope": "133Cs", "quadrupole_coupling_size_MHz": 0.487, "highest_NQR_line_MHz": 0.098}, "Fe": {"Vzz_1e21_V_per_m2": 3.23, "asymmetry": 0.65}, "Se1": {"Vzz_1e21_V_per_m2": -12.3, "asymmetry": 0.12}, "Se2": {"Vzz_1e21_V_per_m2": 7.79, "asymmetry": 0.61}}}, "structure": {"cell": {"a": 19.933, "b": 7.446, "c": 13.877}, "sites": [["Cs", "8f", 0, 0.1212, 0.1942], ["Cs", "16g", 0.1765, 0.1405, 0.878], ["Fe", "8d", 0.4237, 0, 0], ["Se", "8f", 0, 0.2275, 0.444], ["Se", "16g", 0.1433, 0.1248, 0.6247]], "relaxed_in": "r²SCAN+rVV10", "starting_structure": "a calculated one from the Materials Project"}, "ground_state": {"method": "r²SCAN+rVV10", "program": "dft", "energy_above_hull_meV_per_atom": 0, "magnetic_order": "antiferromagnetic"}, "run_times": {"this_property": ["r²SCAN+rVV10 single point with electric field gradients (56 atoms, 30 k-points, spin-polarised): 7.6 min on 16 vCPUs (AMD EPYC)."]}}